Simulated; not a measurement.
{"formula": "TeO2", "space_group": "P4_12_12", "property": "a dopant's or impurity's charge states, levels and formation energy", "of": {"defect": "F on O's site"}, "series": ["Guests on O's site in TeO2 (P4_12_12)", "F on O's site in different crystals"], "results": {"r²SCAN": {"method": {"name": "r²SCAN supercell at one k-point, searched from several starting structures in PBEsol, corrected for its size, and set against HSE06's band edges, with the energies of the states that are stable or nearly so from a larger supercell of 96 atoms", "program": "VASP 6.6.1 for the supercells and the alignment of the band edges, and our DFT code for the host's permittivities, gap in HSE06 and competing phases, with our own scripts for the search, the relaxations and the size correction", "known_error": "As it's run here, 16 levels of single donors were 0.12 eV from measured ones on average, or 39% of their mean depth. It gave no value for 4 more, which may be the harder ones. The tests of the method as it's run here weren't blind: the calculation, and our rules for which values count, were refined after results on those cases had been seen, though nothing was fitted to them. With earlier builds and no larger supercell, a blind test missed our pass mark on 20 donors, whose depths were 0.15 eV from measured ones on average (75% of the mean depth). Formation energies were checked only for 8 interstitial 3d metals in Si, and were 0.43 eV (16%) from measured ones on average, and mostly too low.", "formation_energies": "They are VASP's, all lowered by 0.09 eV, which is our DFT code's difference from it on single points at a charge of +1, each with its own elements. That is because VASP's PAW files here are lighter."}, "values": {"host_band_gap_in_HSE06_eV": 4.17, "stable_charges": [1, -1], "transition_levels": [{"charges": "+1/-1", "above_valence_band_eV": 2.88, "below_conduction_band_eV": 1.29}], "formation_energy_with_fermi_level_at_valence_band_top_eV": {"+1": -1.72, "0": 1.36, "-1": 4.04}, "formation_energy_with_fermi_level_in_mid_gap_eV": 0.36, "growth_for_these_energies": {"favours_the_defect": "most", "chemical_potentials_from_elements_at_0_K_eV": {"F": -2.91, "O": -1.58}, "in_equilibrium_with": ["elemental Te", "solid Te₂O₃F₂ from the Materials Project"]}, "capture_of_a_carrier": {"charge_before": -1, "captures": "hole", "zero_phonon_line_eV": 2.68, "relaxation_energy_eV": 0.89, "mean_phonon_energy_meV": 49, "huang_rhys_factor": 18.2, "classical_barrier_to_nonradiative_capture_eV": 0.9, "emission_peak_if_radiative_eV": 1.79, "emission_width_at_300_K_eV": 0.57}}, "bader_charges": {"method": "Bader's partition of r²SCAN's density in our DFT code, on VASP's structures and spins, in units of e. They are usually much smaller than formal charges.", "by_the_cell's_charge": {"+1": {"guest": -0.74, "atom_that_it_replaces": -1.24, "nearest_neighbours": [{"element": "Te", "count": 1, "mean_charge": 2.55, "in_the_perfect_crystal": 2.48}]}, "−1": {"guest": -0.79, "atom_that_it_replaces": -1.24, "nearest_neighbours": [{"element": "Te", "count": 2, "mean_charge": 2.47, "in_the_perfect_crystal": 2.48}, {"element": "O", "count": 1, "mean_charge": -1.24, "in_the_perfect_crystal": -1.24}]}}}, "second_code": {"method": "Our DFT code repeated the stable states in r²SCAN as single points on VASP's structures and spins, with its own PAW files and its own energies of the elements. It then searched each for a lower electronic state, with the spin free and the atoms held. The structures, the band edges, any change in a larger supercell and any hydrogen-like estimate are taken from the first calculation, so those aren't checked.", "levels_above_valence_band": {"(+1/−1)": {"VASP_eV": 2.88, "dft_eV": 2.9, "difference_as_percent_of_the_gap": 0.5}}, "formation_energy_from_the_elements_in_mid_gap": {"VASP_eV": -0.87, "dft_eV": -0.96, "difference_as_percent": -10.4}, "search_by_charge": {"+1": "It found no state more than 0.05 eV lower.", "−1": "It found no state more than 0.05 eV lower."}}}, "HSE06": {"method": {"name": "HSE06 supercell at one k-point, with the atoms relaxed from where r²SCAN left them after a search in PBEsol, and corrected for its size, with r²SCAN's changes of energy in a larger supercell of 96 atoms", "program": "Our DFT code, after the semilocal runs in VASP 6.6.1, with our own scripts for the search, the relaxations and the size correction", "known_error": "As it's run here, 19 levels of single donors were 0.10 eV from measured ones on average, or 32% of their mean depth. It gave no value for 1 more, which may be the harder ones. The tests of the method as it's run here weren't blind: the calculation, and our rules for which values count, were refined after results on those cases had been seen, though nothing was fitted to them. With an earlier build of VASP, no larger supercell and the atoms held, a blind test missed our pass mark on 20 donors, whose depths were 0.13 eV from measured ones on average (59% of the mean depth)."}, "values": {"host_band_gap_eV": 4.2, "stable_charges": [1, -1], "transition_levels": [{"charges": "+1/-1", "above_valence_band_eV": 2.8, "below_conduction_band_eV": 1.39}]}}, "DD-RSH-CAM": {"method": {"name": "DD-RSH-CAM supercell at one k-point, with the atoms relaxed from where r²SCAN left them after a search in PBEsol, and corrected for its size, with r²SCAN's changes of energy in a larger supercell of 96 atoms", "program": "Our DFT code, after the semilocal runs in VASP 6.6.1, with our own scripts for the search, the relaxations and the size correction", "known_error": "As it's run here, 20 levels of single donors were 0.15 eV from measured ones on average, or 50% of their mean depth, and mostly too deep. The tests of the method as it's run here weren't blind: the calculation, and our rules for which values count, were refined after results on those cases had been seen, though nothing was fitted to them. With an earlier build of VASP, no larger supercell and the atoms held, a blind test missed our pass mark on 17 donors, whose depths were 0.19 eV from measured ones on average (79% of the mean depth)."}, "values": {"host_band_gap_eV": 4.97, "stable_charges": [1, -1], "transition_levels": [{"charges": "+1/-1", "above_valence_band_eV": 3.23, "below_conduction_band_eV": 1.74}]}}}, "agreement": "The functionals r²SCAN, HSE06 and DD-RSH-CAM agree that this defect can turn positive (a donor level) or negative (an acceptor level), and that it is stable at a charge of +1 and −1. A level counts here however deep it is, and needn't dope the crystal. The one level that can be compared is (+1/−1): r²SCAN, HSE06 and DD-RSH-CAM put it 69%, 67% and 65% of the way up their gaps, and differ by 4% of the gap. These results aren't independent: the hybrids start from r²SCAN's structures and spins, or from each other's, and try no other charge, and r²SCAN takes HSE06's band edges.", "formation_energy_from_the_elements_in_mid_gap": {"about": "The guest comes from its element at 0 K, and any atom that it replaces returns to its own, so no compound limits their chemical potentials. The Fermi level is in the middle of HSE06's gap, and each method has its own lowest charge there. The elements have r²SCAN's structures and magnetic orders in each method, but for weak moments and moves worth under 0.05 eV, and any change that r²SCAN found in a larger supercell is added in each. Unless it's noted otherwise, the r²SCAN and rev-vdW-DF2 values are VASP's, shifted by our DFT code's difference from it on single points in r²SCAN. The HSE06 value comes from the same code and supercells as its levels, with no dispersion forces. The rev-vdW-DF2 value comes from single points in VASP on r²SCAN's structures and spins, at each charge within 0.5 eV of the lowest in r²SCAN. HSE06's and rev-vdW-DF2's formation energies haven't been checked against measurements.", "r²SCAN": {"program": "VASP, shifted towards our DFT code", "charge": 1, "energy_eV": -0.96}, "HSE06": {"program": "our DFT code", "charge": 1, "energy_eV": -0.87, "by_charge_with_fermi_level_at_valence_band_top_eV": {"+1": -2.96, "−1": 2.64}}, "rev-vdW-DF2": {"program": "VASP, shifted towards our DFT code", "charge": 1, "energy_eV": -0.91}, "agreement": {"on_the_sign": "they agree", "spread_eV": 0.09, "spread_as_percent_of_the_mean_size": 10}}, "explaining_quantities": {"about": "These are for the first supercell, and the charges that came out stable, except those whose energy is only an estimate. Each functional relaxes from the last one's structure, and stops once it's predicted to gain under 8 meV more (16 in r²SCAN, after its first step), so distances may be a few hundredths of an Å off its own minimum, or still the last one's. One k-point can split bonds that should be equal, by as much as 6% for a soft centre in a narrow gap, and so a splitting of that size doesn't show a real distortion. A guest's move off its site may be false too. Orbitals are Kohn–Sham ones at the supercell's one k-point, which misses the band edges, and count from that functional's own valence-band top with no correction for the cell's charge, so they aren't transition levels. The nearest atoms needn't all be bonded.", "host_band_edges_on_r²SCAN's_structure_with_the_mean_potentials_aligned": {"r²SCAN": {"valence_band_top_eV": 0.0, "conduction_band_bottom_eV": 3.41}, "HSE06": {"valence_band_top_eV": -0.56, "conduction_band_bottom_eV": 3.61}}, "host_static_permittivity_in_r²SCAN_principal_values": [19.5, 19.5, 24.2], "r²SCAN": {"moments_and_shares": "within VASP's atomic spheres", "nearest_atoms_of_the_replaced_atom_Å": {"Te": [1.88, 2.12]}, "by_charge": {"+1": {"nearest_atoms_Å": {"Te": [1.97, 2.49]}, "guest_off_its_site_Å": 0.21, "largest_move_of_a_host_atom_Å": 0.3, "the_cell's_moment_μB": 0, "highest_filled_orbital": {"eV": -0.06, "percent_on_the_guest": 0}, "lowest_empty_orbital": {"eV": 3.45, "percent_on_the_guest": 2}}, "-1": {"nearest_atoms_Å": {"Te": [2.14, 2.53], "O": [2.47]}, "guest_off_its_site_Å": 1.11, "largest_move_of_a_host_atom_Å": 0.57, "the_cell's_moment_μB": 0, "highest_filled_orbital": {"eV": 1.75, "percent_on_the_guest": 5}, "lowest_empty_orbital": {"eV": 3.57, "percent_on_the_guest": 0}}}}, "HSE06": {"moments_and_shares": "Hirshfeld's and Voronoi's, in our DFT code", "nearest_atoms_of_the_replaced_atom_Å": {"Te": [1.87, 2.11]}, "by_charge": {"+1": {"nearest_atoms_Å": {"Te": [1.96, 2.5]}, "guest_off_its_site_Å": 0.22, "largest_move_of_a_host_atom_Å": 0.3, "the_cell's_moment_μB": 0, "highest_filled_orbital": {"eV": -0.08, "percent_on_the_guest": 0}, "lowest_empty_orbital": {"eV": 4.3, "percent_on_the_guest": 5}}, "-1": {"nearest_atoms_Å": {"Te": [2.11, 2.55], "O": [2.46]}, "guest_off_its_site_Å": 1.12, "largest_move_of_a_host_atom_Å": 0.57, "the_cell's_moment_μB": 0, "highest_filled_orbital": {"eV": 1.79, "percent_on_the_guest": 5}, "lowest_empty_orbital": {"eV": 4.39, "percent_on_the_guest": 1}}}}, "DD-RSH-CAM": {"moments_and_shares": "Hirshfeld's and Voronoi's, in our DFT code", "nearest_atoms_of_the_replaced_atom_Å": {"Te": [1.85, 2.09]}, "by_charge": {"+1": {"nearest_atoms_Å": {"Te": [1.9], "O": [2.52]}, "guest_off_its_site_Å": 0.25, "largest_move_of_a_host_atom_Å": 0.29, "the_cell's_moment_μB": 0, "highest_filled_orbital": {"eV": -0.11, "percent_on_the_guest": 0}, "lowest_empty_orbital": {"eV": 5.1, "percent_on_the_guest": 5}}, "-1": {"nearest_atoms_Å": {"Te": [2.03], "O": [2.41]}, "guest_off_its_site_Å": 1.14, "largest_move_of_a_host_atom_Å": 0.58, "the_cell's_moment_μB": 0, "highest_filled_orbital": {"eV": 1.82, "percent_on_the_guest": 5}, "lowest_empty_orbital": {"eV": 5.18, "percent_on_the_guest": 1}}}}}, "structure": {"host": {"relaxed_in": "r²SCAN", "relaxed_by": "our DFT code", "cell": {"a": 4.844, "c": 7.703}, "sites": [["Te", "4a", 0.0299, 0.0299, 0], ["O", "8b", 0.1388, 0.2619, 0.1841]], "starting_structure": "a measured one from the Crystallography Open Database"}, "defect_in_r²SCAN": {"supercell_vectors_Å": [[-9.689, 0.0, 0.0], [0.0, -9.689, 0.0], [-4.844, -4.844, 7.703]], "the_16_nearest_atoms_from_the_guest_by_charge_Å": {"+1": [["Te", -0.59, -1.21, -1.44], ["Te", 1.81, 1.53, 0.78], ["O", -1.77, 0.46, -1.79], ["O", 1.06, -2.33, -0.74], ["O", 0.61, -0.56, -2.71], ["O", 1.15, 2.52, -0.68], ["O", 0.51, 1.9, 2.07], ["O", -1.9, -1.84, 1.19], ["Te", -0.79, -1.32, 2.61], ["O", 3.05, 0.55, -1.73], ["Te", -3.2, 1.4, 0.71], ["O", 2.92, -1.83, 1.21], ["O", 0.51, -2.94, 2.12], ["O", -1.92, 3.01, 1.22], ["Te", 1.63, -3.44, 0.69], ["Te", 1.95, 1.12, -3.15]], "-1": [["Te", 1.93, 0.89, -0.25], ["O", 1.2, 1.75, 1.27], ["Te", -0.45, -1.9, 1.61], ["O", -1.41, 2.41, 0.08], ["Te", 0.04, -1.48, -2.39], ["O", -1.55, -2.37, 0.16], ["O", 1.33, 1.94, -1.68], ["Te", -2.77, 0.82, -0.45], ["O", -2.03, -0.62, 2.09], ["O", -1.38, 0.1, -2.86], ["O", 2.73, -0.61, 2.01], ["Te", -0.43, 3.05, 1.55], ["O", -0.99, 1.9, 2.93], ["O", 0.91, -3.48, 0.96], ["O", 1.59, -2.99, -1.92], ["Te", -0.17, 3.26, -2.31]]}}}, "notes": {"on all the methods": ["Charges from +1 to −1 were calculated, in a supercell of 48 atoms whose images lie 9.7 Å apart. There, at one mean-value k-point, away from Γ, VASP relaxed 53 defect structures with PBEsol, and then, with r²SCAN, the best at each charge that the defect held. A relaxation stops, often at its first step in the second functional, once it is predicted to gain under 4 meV more in the first or 8 meV in the second (16 after its first step), and that gain is counted. One that runs out of steps may have up to 50 meV left. The size correction (after Kumagai and Oba) uses a static permittivity of 19 to 24 by axis. Of the structures in PBEsol, 36 began from random distortions, at charges of +1, 0 and −1. Where PBEsol left other forms near the best there, the lowest few were relaxed in r²SCAN too. Last, five in PBEsol began from the best structure of a nearby charge. That stage found no clearly lower state that is counted. Since the first supercell's size can decide between close structures, one more of them, at a charge of +1, was relaxed in r²SCAN in a larger one too. No clearly lower state came of that.", "Only the nearest neighbours are listed, so longer bonds may be left out.", "Every value leaves out spin–orbit coupling, which in r²SCAN narrows the host's gap by 0.09 eV (3%).", "The host was relaxed with its symmetry kept. On a coarser k-mesh that both codes took, VASP's gap with the supercell's PAW files differs from our DFT code's in HSE06 by +0.014 eV (+0.3%), and in DD-RSH-CAM by −0.061 eV (−1.2%). The conduction-band bottom is set by our DFT code's gap, so depths below it from VASP's cells would change by as much against VASP's own.", "DD-RSH-CAM's share of exact exchange comes from the electronic permittivity in r²SCAN, and wasn't made self-consistent. Fitted to the screening in the random-phase approximation on r²SCAN's bands, its inverse range is 1.34 Å⁻¹.", "The search can still miss a lower structure. In 91 settled defects of a random sample, twelve further random starting structures at each charge that they held lowered the least energy at some Fermi level by over 0.1 eV in 11, in r²SCAN's first supercell. The median of those falls was 0.4 eV (17% of the gap), and the largest 1.9 eV. Counting unstable charges too, 27 of 424 states fell by over 0.1 eV. This record's values include no such further random structures.", "To scale any error here, 0.1 eV is 2.4% of this crystal's gap in HSE06. The tests and other runs of ours that the methods' notes cite mostly used earlier builds of the programs."], "on r²SCAN": ["Aligned by the mean electrostatic potential, HSE06's valence-band top lies 0.56 eV below r²SCAN's, and its conduction-band bottom 0.20 eV above r²SCAN's, whose gap is 3.41 eV with the supercell's settings. Unless it is said below, a deep level stays put while those edges move, so its depth changes by that edge's shift.", "With r²SCAN, VASP also relaxed the states that are stable or nearly so in a larger supercell, of 96 atoms whose images lie 12.4 Å apart, and corrected them likewise. That changed their energies by +0.03 eV at +1, 0.00 eV at 0 and −0.01 eV at −1. The results include those changes, while the structures and the relaxation that follows a capture are the first cell's. Any other charge takes the change of the nearest one that was repeated. Counting from the valence-band top, the first cell alone gave (+1/−1) at 2.90 eV.", "The level (+1/−1) takes more than one electron at once (negative U), and there the charge 0 lies 0.20 eV higher.", "At a charge of +1, it has 1 Te at 1.97 Å, where O had 2 Te at 1.88 to 2.13 Å (of which 1 Te is now 2.49 Å away). At a charge of −1, it has 2 Te at 2.14 to 2.53 Å and 1 O at 2.47 Å, where O had 2 Te at 1.88 to 2.13 Å (of which 1 Te is now 2.81 Å away), and lies 1.1 Å off the site.", "At a charge of −1 the defect can capture a hole from the valence-band top, which frees 2.68 eV. The atoms then move, by 4.9 amu^½ Å in mass-weighted distance, and give 0.89 eV to phonons, so the emission peaks at 1.79 eV. Of that relaxation, 0.30 eV is the correction for the cell's size, mostly for the ions' polarisation beyond it. The motion and its forces are only those within the cell. By the forces that set off that motion, the phonons' mean energy is 49 meV, and so the Huang–Rhys factor is 18. That makes the band 0.49 eV wide at half its height in the cold, and 0.57 eV at 300 K. The two states' parabolas cross 0.90 eV up, which is the classical barrier to capture without light. Any error in HSE06's gap passes into these energies. This capture is at the level (0/−1), 2.68 eV above the valence-band top and 1.49 eV below the conduction-band bottom. That isn't among the levels above, since the state at a charge of 0 misses being stable by 0.20 eV where it comes nearest. In that state, with one unpaired electron and 63% of the atoms' spin on one Te, it has 1 Te at 2.13 Å and 1 O at 2.55 Å, where O had 2 Te at 1.88 to 2.13 Å and 1 O at 2.70 Å (of which 1 Te is now 2.62 Å away), and lies 0.7 Å off the site. Stiff modes rule the phonons' mean energy, so the Huang–Rhys factor is a lower bound. The hole is taken from its band's edge, though by this method it first traps itself in this crystal, by 0.35 eV, which would lower the zero-phonon line by as much. In our tests of an earlier version of this method in GaN, emission peaks were 0.15 to 0.9 eV too low, or 4 to 26% of its gap.", "F₂ and O₂ are taken as no richer than at 1000 K and 1 bar, and all else is at 0 K. With the Fermi level less than 1.72 eV above the valence-band top, or less than 0.12 eV below the conduction-band bottom, its energy is below zero, so it would form until it had pushed the Fermi level back.", "HSE06 often makes so wide a gap too narrow, by a few tenths of an eV or, in the widest, by over 2 eV, so levels may lie further from one edge or both than is given, and one just inside the true gap may be missed. The edges' error also passes into the formation energies of charged states, and of those with a shallow or localised carrier.", "The chemical potentials rest on energies at 0 K in r²SCAN, by our DFT code, of the elements, the host and any competing phases, each relaxed within its symmetry and searched for lower magnetic states in small cells. Those phases were picked from lists of known and predicted crystals by earlier calculations and learned potentials' estimates, so one may have been missed. Unmeasured cells that seem to be only the host with a little of the guest weren't counted.", "Between the charges +1 and −1 this F's Bader charge changes by only 0.05 e, so the carriers that make that difference probably lie mostly on the host's atoms."], "on HSE06": ["Our DFT code then relaxed the perfect cell and three of the defect's structures in HSE06, on the same lattice. The perfect cell's atoms moved by up to 0.02 Å, which gained 0.09 eV, and the defect's structures were given the same moves beforehand. The valence-band top and the gap of 4.20 eV are HSE06's by our DFT code for the crystal's own cell, whose atoms were relaxed likewise, but on a k-mesh and with its symmetry kept. That widened the gap by 0.03 eV.", "At each structure's end our DFT code searched for a lower electronic state, with the net spin free. The atoms were held in that search, so it can miss a state that is lower only once they have moved. For the states that count it found none more than 0.03 eV lower.", "With r²SCAN, VASP also relaxed the states that are stable or nearly so in a larger supercell, of 96 atoms whose images lie 12.4 Å apart, and corrected them likewise. That changed their energies by +0.03 eV at +1, 0.00 eV at 0 and −0.01 eV at −1. HSE06 wasn't run in that cell, and its energies at those charges are given the same changes. Any other charge takes the change of the nearest one that was repeated.", "As the Fermi level rises through the gap, the defect's charge goes from +1 to −1. (+1/−1) lies 2.80 eV above the valence-band top and 1.39 eV below the conduction-band bottom. It takes more than one electron at once (negative U), and there the charge 0 lies 0.25 eV higher.", "Counting from the valence-band top, the study from r²SCAN's energies, in HSE06's gap of 4.17 eV on r²SCAN's structure, has (+1/−1) at 2.88 eV.", "At a charge of +1, it has 1 Te at 1.96 Å, where O had 2 Te at 1.87 to 2.12 Å (of which 1 Te is now 2.50 Å away). At a charge of −1, it has 2 Te at 2.11 to 2.55 Å and 1 O at 2.46 Å, where O had 2 Te at 1.87 to 2.12 Å (of which 1 Te is now 2.83 Å away), and lies 1.1 Å off the site.", "The defect's own relaxation in HSE06 gained 0.01 eV at +1, 0.01 eV at 0 and 0.01 eV at −1.", "The following capture's numbers are only for information, and aren't settled, since one of its two states isn't counted as stable. At a charge of −1 the defect can capture a hole from the valence-band top, which frees 2.55 eV. The atoms then move, by 4.9 amu^½ Å in mass-weighted distance, and give 0.96 eV to phonons, so the emission peaks at 1.59 eV. Of that relaxation, 0.31 eV is the correction for the cell's size, mostly for the ions' polarisation beyond it. The motion and its forces are only those within the cell. By the forces that set off that motion, the phonons' mean energy is 52 meV, and so the Huang–Rhys factor is 19. That makes the band 0.53 eV wide at half its height in the cold, and 0.60 eV at 300 K. The two states' parabolas cross 0.65 eV up, which is the classical barrier to capture without light. Any error in HSE06's gap passes into these energies. This capture is at the level (0/−1), 2.55 eV above the valence-band top and 1.65 eV below the conduction-band bottom. That isn't among the levels above, since the state at a charge of 0 misses being stable by 0.25 eV where it comes nearest. In that state, with one unpaired electron and 65% of the atoms' spin on one Te, it has 1 Te at 2.10 Å and 1 O at 2.55 Å, where O had 2 Te at 1.87 to 2.12 Å and 1 O at 2.71 Å (of which 1 Te is now 2.64 Å away), and lies 0.7 Å off the site.", "HSE06 often makes so wide a gap too narrow, by a few tenths of an eV or, in the widest, by over 2 eV, so levels may lie further from one edge or both than is given, and one just inside the true gap may be missed."], "on DD-RSH-CAM": ["Our DFT code then relaxed the perfect cell and three of the defect's structures in DD-RSH-CAM, on the same lattice. The perfect cell's atoms moved by up to 0.05 Å, which gained 0.74 eV, and the defect's structures were given the same moves beforehand. The valence-band top and the gap of 4.97 eV are DD-RSH-CAM's by our DFT code for the crystal's own cell, whose atoms were relaxed likewise, but on a k-mesh and with its symmetry kept. That widened the gap by 0.08 eV. DD-RSH-CAM's share of exact exchange falls from 100% at short range to 20% at long range, which is the inverse of the crystal's electronic permittivity, and is half way between at 0.4 Å.", "At each structure's end our DFT code searched for a lower electronic state, with the net spin free. The atoms were held in that search, so it can miss a state that is lower only once they have moved. For the states that count it found none more than 0.03 eV lower.", "With r²SCAN, VASP also relaxed the states that are stable or nearly so in a larger supercell, of 96 atoms whose images lie 12.4 Å apart, and corrected them likewise. That changed their energies by +0.03 eV at +1, 0.00 eV at 0 and −0.01 eV at −1. DD-RSH-CAM wasn't run in that cell, and its energies at those charges are given the same changes. Any other charge takes the change of the nearest one that was repeated.", "As the Fermi level rises through the gap, the defect's charge goes from +1 to −1. (+1/−1) lies 3.23 eV above the valence-band top and 1.74 eV below the conduction-band bottom. It takes more than one electron at once (negative U), and there the charge 0 lies 0.31 eV higher.", "Counting from the valence-band top, the study from r²SCAN's energies, in HSE06's gap of 4.2 eV, has (+1/−1) at 2.88 eV. That puts (+1/−1) 1.29 eV below HSE06's conduction-band bottom.", "At a charge of +1, it has 1 Te at 1.90 Å, where O had 2 Te at 1.85 to 2.10 Å (of which 1 Te is now 2.54 Å away). At a charge of −1, it has 1 Te at 2.03 Å and 1 O at 2.41 Å, where O had 2 Te at 1.85 to 2.10 Å (of which 1 Te is now 2.86 Å away), and lies 1.1 Å off the site.", "The defect's own relaxation in DD-RSH-CAM gained 0.03 eV at +1, 0.04 eV at 0 and 0.05 eV at −1.", "The following capture's numbers are only for information, and aren't settled, since one of its two states isn't counted as stable. At a charge of −1 the defect can capture a hole from the valence-band top, which frees 2.92 eV. The atoms then move, by 5.1 amu^½ Å in mass-weighted distance, and give 1.04 eV to phonons, so the emission peaks at 1.89 eV. Of that relaxation, 0.32 eV is the correction for the cell's size, mostly for the ions' polarisation beyond it. The motion and its forces are only those within the cell. By the forces that set off that motion, the phonons' mean energy is 54 meV, and so the Huang–Rhys factor is 19. That makes the band 0.56 eV wide at half its height in the cold, and 0.63 eV at 300 K. The two states' parabolas cross 0.86 eV up, which is the classical barrier to capture without light. Any error in DD-RSH-CAM's gap passes into these energies. This capture is at the level (0/−1), 2.92 eV above the valence-band top and 2.05 eV below the conduction-band bottom. That isn't among the levels above, since the state at a charge of 0 misses being stable by 0.31 eV where it comes nearest. In that state, with one unpaired electron and 67% of the atoms' spin on one Te, it has 1 Te at 2.03 Å, where O had 2 Te at 1.85 to 2.10 Å (of which 1 Te is now 2.68 Å away), and lies 0.7 Å off the site.", "In our tests on oxides of Zn, Cd or main-group metals, DD-RSH-CAM's gap was usually wider than the measured one, in nine of them by 0.7 eV on average. So this gap may be too wide, and levels may lie nearer one edge or both than is given."]}, "run_times": ["HSE06 single point, with a search for lower states, in our DFT code, 2 runs (48 atoms): 366 to 433 s each on 8 vCPUs (Intel Xeon).", "HSE06 relaxation, with a search for lower states, in our DFT code, 4 runs (48 atoms): 136 to 627 s each on 8 vCPUs (AMD EPYC, Intel Xeon).", "HSE06 band edges of the host in our DFT code (12 atoms): 13 s on 16 vCPUs (AMD EPYC).", "HSE06 relaxation of the host's own cell in our DFT code (12 atoms): 64 s on 8 vCPUs (Intel Xeon).", "HSE06 band edges of the host in our DFT code (12 atoms): 73 s on 8 vCPUs (Intel Xeon).", "DD-RSH-CAM single point, with a search for lower states, in our DFT code, 2 runs (48 atoms): 391 to 515 s each on 8 vCPUs (Intel Xeon).", "DD-RSH-CAM relaxation, with a search for lower states, in our DFT code, 4 runs (48 atoms): 320 to 915 s each on 8 vCPUs (AMD EPYC, Intel Xeon).", "DD-RSH-CAM band edges of the host in our DFT code (12 atoms): 32 s on 16 vCPUs (AMD EPYC).", "DD-RSH-CAM relaxation of the host's own cell in our DFT code (12 atoms): 380 s on 8 vCPUs (Intel Xeon).", "DD-RSH-CAM band edges of the host in our DFT code (12 atoms): 66 s on 8 vCPUs (AMD EPYC).", "HSE06 single point of a reference in our DFT code, 2 runs (2 atoms): 5 to 10 s each on 8 vCPUs (AMD EPYC).", "r²SCAN single point, with a search for lower states, in our DFT code, 3 runs (48 atoms): 49 to 62 s each on 8 vCPUs (Intel Xeon).", "r²SCAN single point of a reference in our DFT code, 2 runs (2 atoms): 5 to 12 s each on 8 vCPUs (AMD EPYC)."]}